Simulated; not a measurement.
{"property": "adsorption energy", "adsorbate": "H2", "adsorbate_name": "hydrogen", "adsorbate_formula": "H2", "surface": "α-cristobalite SiO₂(101) with 4.9 single silanols per nm²", "series": ["Adsorption of light diatomic gases on α-cristobalite SiO₂(101) with 4.9 single silanols per nm², changing the molecule", "Adsorption of H2 on hydroxylated crystalline oxides, changing the oxide", "Adsorption of H2 on hydroxylated SiO₂, changing its form and face", "Adsorption of H2 on the metals, nitrides and oxides that meet in selective deposition, changing the surface", "Adsorption of H2 on α-cristobalite SiO₂(101), changing how the surface is ended"], "definition": "The energy of the slab with one adsorbate, less those of the relaxed clean slab and the free adsorbate, so that a negative one means binding. It has no zero-point, thermal or spin–orbit term.", "method": "Plane-wave PAW DFT, with a dipole correction and Gaussian smearing of 0.01 eV, extrapolated to none. r²SCAN+rVV10 relaxed the slabs at a cutoff of 570 eV with the Γ point. rev-vdW-DF2, RPBE-D3, HSE06-D3 and ωB97M-V are self-consistent single points on those structures, at 510 eV (570 for ωB97M-V). D3 is the dftd3 library's, with zero damping for RPBE and Becke–Johnson damping for HSE06. The free adsorbate is in a box, at Γ. The DFT code's cutoffs are the middle of a smooth edge, and its single points have its search for lower electronic states. The slab's runs have no spin, and that with the adsorbate was tested for a magnetic state.", "slab": "The slab was cut from the bulk crystal, with two sheets of tetrahedra. Its lowest layers are held at the bulk's places, and their cut bonds are capped with H. Its top was annealed with the learned potential PET-MAD-S 1.6, and r²SCAN+rVV10 then chose among several forms. Its cell has 64 O, 32 Si and 16 H, and one adsorbate on one side, which is 0.61 per nm².", "search": "The learned potential PET-MAD with D3 proposed poses from 80 starts and 24 further moves. DFT took a few steps in 10 trials, and went on to relax 4. The search was for the whole molecule, and didn't look for its reactions, whose products may lie much lower. Starts were put in contact, so a barrier may lie between the gas and a structure here.", "known_errors": "Against 14 measured energies of small molecules on hydroxylated silica, r²SCAN+rVV10 failed our check. It missed them by 0.51 eV on average (95% of their mean), mostly binding too strongly, and changes between like cases by 0.30 eV (326%). The other methods' errors in the energies were 83% in rev-vdW-DF2, 78% in RPBE-D3, 101% in HSE06-D3 and 93% in ωB97M-V. All but one of those cases set a powder against the best site of a small patch of glass, which has deep hollows and strained Si. They leave out additions across a Si–O bond, by a rule made after the first results. On quartz, the one crystal, r²SCAN+rVV10's error was 5%. In 76 adsorptions of molecules on silicon and, less often, its oxide and nitride, mostly weak ones, the mean differences from our values corrected to CCSD(T) were 8% (0.05 eV) for r²SCAN+rVV10, 10% for rev-vdW-DF2, 12% for ωB97M-V, 15% for RPBE-D3 and 17% for HSE06-D3. In 70 random cases, two searches that were at least as thorough as this one differed by over 0.05 eV in five (by up to 1.2 eV, or about 50%), and in a sixth only one of them found a minimum with the molecule whole. So a lower structure is missed in a few per cent or more. In 25 cases, 1.3 to 2 times the area moved the energy by 0.02 eV on average (1%), and 0.19 at most. In 27 cases on nine crystalline faces, a slab half as thick again moved it by 0.01 eV on average (1%) and 0.08 at most, but on rutile TiO₂(110) the thickness moved it by up to 0.3 eV (12%).", "adsorption_energy_eV": {"r²SCAN+rVV10": -0.07, "rev-vdW-DF2": -0.07, "RPBE-D3": -0.08, "HSE06-D3": -0.08, "ωB97M-V": -0.08}, "agreement": "The 5 functionals agree on the sign. They span 0.01 eV, or 14% of r²SCAN+rVV10's value.", "in_r²SCAN+rVV10": {"geometry": {"about": "A bond here is a distance within 0.4 Å of the sum of two covalent radii, or 0.3 Å with H.", "binding": "No atom of it is within bonding distance of the surface, and it has no ordinary hydrogen bond.", "pair_that_comes_nearest_to_a_bond_ang": {"adsorbate H to surface O": 2.9}, "height_of_its_lowest_H_over_the_outermost_O_ang": 0.61, "its_most_changed_bonds_free_and_adsorbed_ang": {"H–H": [[0.741, 0.744]]}, "largest_move_in_the_slab_but_for_H_ang": {"O": 0.03}, "shortest_distance_to_its_periodic_images_ang": 12.32}, "parts_of_the_energy_eV": {"straining_the_slab": 0.0, "straining_the_adsorbate": 0.0, "joining_the_two_in_those_shapes": -0.07}, "rVV10's_term_within_the_whole_eV": -0.04, "bader_charges_e": {"net_on_the_adsorbate's_atoms": 0.0}, "dipole_of_the_free_adsorbate_debye": 0.0, "shift_of_the_vacuum_level_on_adsorption_eV": -0.02, "vibrations": {"about": "Harmonic and unscaled. The slab is fixed. Modes against the surface are rough, and those under 100 cm⁻¹ aren't listed.", "free_per_cm": [4434], "adsorbed_per_cm": [4394, 215, 174, 137, 117], "change_of_zero_point_energy_on_adsorption_eV": 0.04}, "structure": {"about": "In Å, from the slab's nearest atom, with z along the outward normal.", "cell_ang": [[12.857, 0.0, 0.0], [-2.052, 12.692, 0.0], [0.0, 0.0, 25.0]], "adsorbate": ["H 1.85 -1.96 2.41", "H 1.62 -1.44 1.93"], "nearest_atoms_of_the_slab": ["O 0.00 0.00 0.00", "H -1.16 -2.53 1.55", "O 1.13 -3.32 -0.44", "O 2.11 -4.91 1.32", "O 2.53 0.17 -0.67", "O 3.73 -3.18 0.00", "O -1.62 -1.71 1.33", "Si 2.46 -4.18 -0.09", "Si -1.27 -1.00 -0.09", "Si 1.06 0.78 -0.95"]}}, "orbital_levels_from_the_vacuum_eV": {"about": "A thin slab's edges differ from a thick crystal's, and may be those of either face. An empty level within 1.2 eV of the vacuum is left out.", "r²SCAN+rVV10": {"clean_slab_over_the_whole_zone": {"highest_filled": -8.31, "lowest_empty": -1.59}, "free_adsorbate": {"highest_filled": -10.78}, "with_the_adsorbate_on_the_mesh": {"highest_filled": -8.29, "lowest_empty": -1.54, "shares_of_those_on_the_adsorbate": [0.0, 0.01]}}, "HSE06": {"clean_slab_over_the_whole_zone": {"highest_filled": -9.17, "lowest_empty": -1.4}, "free_adsorbate": {"highest_filled": -11.59}, "with_the_adsorbate_on_the_mesh": {"highest_filled": -9.15, "lowest_empty": -1.35, "shares_of_those_on_the_adsorbate": [0.0, 0.02]}}}, "runs_below": "They are those on the slab with its adsorbate, and any that ran out of memory. The references' had like inputs, and are left out with their warnings. The first steps were stopped after six on purpose, which the DFT code can call a failure.", "run_times": ["search for poses with the learned potential PET-MAD-S 1.6.0 and D3 (114 atoms): 1,463 s on 16 vCPUs (AMD EPYC).", "r²SCAN+rVV10 first steps from several poses in the DFT code, 3 runs (114 atoms): 172 to 252 s each on 8 vCPUs (AMD EPYC).", "r²SCAN+rVV10 relaxation, 4 runs (114 atoms): 31 to 139 s each on 8 vCPUs (AMD EPYC).", "r²SCAN+rVV10 forces at displaced structures, for vibrations, in the DFT code (114 atoms): 298 s on 8 vCPUs (AMD EPYC).", "r²SCAN+rVV10 single point, 2 runs (114 atoms): 143 to 217 s each on 8 vCPUs (AMD EPYC).", "rev-vdW-DF2 and RPBE single points (114 atoms): 32 s on 8 vCPUs (AMD EPYC).", "HSE06 single point (114 atoms): 13 s on one H200.", "ωB97M-V single point (114 atoms): 19 s on one H200."]}